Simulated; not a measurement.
{"formula": "MgHf2O5", "space_group": "Cmcm", "property": "electric field gradients and quadrupole couplings", "method": {"name": "r²SCAN", "program": "dft", "known_error": "In our tests on 74 crystals, 83 quadrupole couplings of various elements lay typically 10% from the measured ones, and within 25% four times in five, though small ones can be far off."}, "notes": ["The gradients are for atoms at rest. Vzz is the tensor's principal value of largest size. A coupling is the size of eQVzz/h, for the isotope's tabulated quadrupole moment Q (Stone, IAEA, INDC(NDS)-0833, 2021). A site's number counts its element's sites in the structure's order.", "Spin–orbit coupling is left out, which can move the gradients at and beside Hf. In our tests it moved some heavy elements' by next to nothing, and Bi's in Bi₂Se₃ by over half.", "The remaining notes are on the crystal's structure and ground state.", "The gap in r²SCAN is typically 20 to 30% too narrow, by our tests."], "structure": {"cell": {"a": 3.953, "b": 10.297, "c": 10.407}, "sites": [["Mg", "4c", 0, 0.1854, 0.25], ["Hf", "8f", 0, 0.1369, 0.5684], ["O", "4c", 0, 0.7718, 0.25], ["O", "8f", 0, 0.049, 0.1136], ["O", "8f", 0, 0.3063, 0.0672]], "relaxed_in": "r²SCAN", "starting_structure": "a guess, made by putting other elements into another crystal's structure, and relaxing or resizing it with learned potentials"}, "values": {"sites": {"Mg": {"Vzz_1e21_V_per_m2": 0.96, "asymmetry": 0.24, "Vzz_axis": "along a", "isotope": "25Mg", "quadrupole_coupling_size_MHz": 4.64, "highest_NQR_line_MHz": 1.38}, "Hf": {"Vzz_1e21_V_per_m2": -9.52, "asymmetry": 0.66, "isotope": "177Hf", "quadrupole_coupling_size_MHz": 776, "highest_NQR_line_MHz": 158}, "O1": {"Vzz_1e21_V_per_m2": 0.93, "asymmetry": 0.24, "isotope": "17O", "quadrupole_coupling_size_MHz": 0.576, "highest_NQR_line_MHz": 0.171}, "O2": {"Vzz_1e21_V_per_m2": 1.2, "asymmetry": 0.33, "isotope": "17O", "quadrupole_coupling_size_MHz": 0.746, "highest_NQR_line_MHz": 0.219}, "O3": {"Vzz_1e21_V_per_m2": -1.39, "asymmetry": 0.26, "isotope": "17O", "quadrupole_coupling_size_MHz": 0.862, "highest_NQR_line_MHz": 0.255}}}, "ground_state": {"method": "r²SCAN", "program": "dft", "energy_above_hull_meV_per_atom": 42, "magnetic_order": "none"}, "run_times": {"this_property": ["r²SCAN single point with electric field gradients (16 atoms, 180 k-points): 13 s on 4 vCPUs (AMD EPYC)."]}}